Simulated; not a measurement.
{"fragment": "P(CH3)2", "formula": "PC2H6", "face": "η₂-CuAl(001)", "about": "Part of a network of reactions for the thermal atomic layer deposition of CuAl on itself. The slab was cut from the crystal at rev-vdW-DF2's lattice (a = 12.064, b = 4.085, c = 6.914 Å), and is 11.3 Å thick, with its lowest 70% of atoms held and Al and Cu outermost. That cell is monoclinic, with β = 124.9°. In rev-vdW-DF2 it had the lowest surface energy of 43 endings of 6 low-index faces that aren't polar, each in its smallest cell, at chemical potentials midway between those of the film's equilibria with its two neighbouring solids. In rev-vdW-DF2's tests of this slab with Cl, CO and an adatom, a finer k-mesh than the energies' moved an energy of adsorption by up to 0.02 eV (1.6%), a wider cell (where the site was the same) by 0.01 eV (1.1%), and more held layers by 0.05 eV (3.6%), where the percentages are of those energies' mean size. The film is taken to be this form of the crystal, though it may grow in another, or be amorphous.", "method": "Plane-wave PAW DFT. rev-vdW-DF2 made the structures and vibrations, from starts that learned potentials proposed, and r²SCAN+rVV10, optB88-vdW and RPBE are single points on those structures. optB88-vdW is close kin to rev-vdW-DF2, so their agreement shows little, and RPBE has no dispersion, so it binds large fragments too weakly. A star marks what is adsorbed. Each fragment is alone in its cell on a clean face, where a film that grows is crowded and rough. Energies are electronic, with no zero-point energy unless they say so. The slab is Al60Cu55, with its lowest 80 atoms held, in a cell of 1.23 nm² by 27.5 Å, with a dipole correction. Its k-mesh is 2×2 shifted for structures and 3×3 shifted for energies, which are extrapolated from a Gaussian smearing of 0.2 eV. Each energy had a search for lower electronic states. rev-vdW-DF2's also tested for a magnet, and the other methods have spin only where it found one. Free molecules and solids were relaxed in rev-vdW-DF2 too, in cells and meshes of their own, and each method has one cutoff for them and the slab. Atoms count as bonded within 1.22 times the sum of their covalent radii plus 0.1 Å, and hollows of different stacking aren't told apart. Wavenumbers are with the slab held still, so by the reduced mass the stretch of a bond to one of its atoms is too low, by up to about half where that atom is much the lighter.", "search": "The learned potential PET-MAD relaxed 112 starts, which were made by docking it at random sites. It then tried 64 changes to the lowest. Another learned potential relaxed 144 more starts. DFT relaxed 2 of the proposed structures.", "known_errors": ["Against 9 binding energies of H, O and small molecules on Ru, Rh and Ir, derived from measurements, the mean absolute error was 0.33 eV (29% of the mean size) in rev-vdW-DF2, 0.49 (43%) in r²SCAN+rVV10, 0.33 (29%) in optB88-vdW and 0.29 (25%) in RPBE. In rev-vdW-DF2, all of them were too strong. RPBE's error is mostly that of NH₃ and two alkanes, which it binds too weakly or not at all. In rev-vdW-DF2, 7 differences between them of over 0.2 eV (0.61 on average) were 25% off, and 100% had the right sign. So rev-vdW-DF2 missed our pass mark (0.2 eV and 25%, with differences under 50% off and 85% right in sign). Trends between faces are barely tested. No measured case had a halogen, a precursor or a large ligand, or was on Mo or a compound.", "A random 75 early fragments were searched again, about three times as hard and from another seed. In rev-vdW-DF2 that found a state over 0.1 eV lower (3% of a mean formation energy) in 6 of them, by at most 0.8 eV. The larger ones among them had had about 50 to 65 starts on PET-MAD, where later ones have 112."], "formation_energy_eV": {"reaction": "2 CH4(g) + PH3(g) → P(CH3)2* + 2.5 H2(g)", "rev-vdW-DF2": -0.6, "r²SCAN+rVV10": -0.54, "optB88-vdW": -0.67, "RPBE": 0.25, "range": "0.92 eV, 179% of their mean size (0.13 eV without RPBE)", "signs": "differ, but only by RPBE's"}, "in_rev-vdW-DF2": {"bonded": "P to 2 Al", "bonds_to_the_slab_Å": {"P5–Al(s)": [2.45, 2.46]}, "own_bonds_Å": {"C1–H2": 1.1, "C1–H3": 1.1, "C1–H4": 1.1, "C1–P5": 1.85, "P5–C6": 1.85, "C6–H7": 1.1, "C6–H8": 1.1, "C6–H9": 1.1}, "bader_charge_e": -0.75, "bader_charges_e": {"C1": -0.49, "H2": 0.02, "H3": 0.02, "H4": 0.02, "P5": 0.12, "C6": -0.49, "H7": 0.01, "H8": 0.02, "H9": 0.02}, "work_function_eV": {"clean": 4.09, "with_it": 3.65}, "largest_move_of_a_slab_atom_Å": 0.42, "wavenumbers_cm-1": "75 97 111 163 167 174 187 275 283 650 691 794 832 862 922 1250 1266 1394 1397 1407 1412 2931 2934 3009 3012 3015 3016", "poses_and_their_eV_above_it_on_the_structures_mesh": [["P to 2 Al", 0.0], ["P to 1 Al and 1 Cu", 0.45]], "structure_Å": "C1 0.00 0.00 3.15; H2 0.86 0.35 3.75; H3 -0.85 -0.21 3.82; H4 0.28 -0.93 2.64; P5 -0.47 1.28 1.91; C6 -1.01 2.65 3.03; H7 -1.29 3.54 2.45; H8 -1.88 2.32 3.63; H9 -0.19 2.92 3.71; Al(s) 1.11 2.00 0.16; Al(s) -2.08 0.50 0.23"}, "run_times": ["a search for a fragment's poses with the learned potential PET-MAD (124 atoms): 966 s on 16 vCPUs (Intel Xeon).", "relaxations with a learned potential, and not DFT (124 atoms): 13 s on one shared H100.", "rev-vdW-DF2 relaxation of a slab, 3 runs (115 to 124 atoms): 72 to 171 s each on 16 vCPUs (AMD EPYC, Intel Xeon).", "rev-vdW-DF2 single point on a slab, with a search for lower electronic states, 3 runs (115 to 124 atoms): 61 to 1,121 s each on 16 vCPUs (Intel Xeon).", "r²SCAN+rVV10 single point on a slab, with a search for lower electronic states, 2 runs (115 to 124 atoms): 171 to 201 s each on 16 vCPUs (AMD EPYC).", "optB88-vdW single point on a slab, with a search for lower electronic states, 2 runs (115 to 124 atoms): 98 to 266 s each on 16 vCPUs (AMD EPYC, Intel Xeon).", "RPBE single point on a slab, with a search for lower electronic states, 2 runs (115 to 124 atoms): 43 to 46 s each on 16 vCPUs (AMD EPYC).", "rev-vdW-DF2 force constants of an adsorbate by finite differences in the DFT code, 2 runs (124 atoms): 651 to 747 s each on 16 vCPUs (AMD EPYC, Intel Xeon)."]}